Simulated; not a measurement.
{"material": "amorphous SiO₂/largely crystalline HfO₂ with an oxide layer of 50% B and 50% Sc, at 10.9×10¹⁴ cations/cm²", "family": "thinner and thicker dipole layers between amorphous silica and largely crystalline hafnia", "design": {"dopant": "Sc", "codopant": "B", "share": 50, "cations": 12}, "added_cations_1e14_per_cm2": {"B": 5.44, "Sc": 5.44}, "method": "Learned potentials made this structure. NEP89 quenched the two films, and PET-MAD relaxed them, and then, with every mass set to 25 u, melted the middle of the stack at 5000 K, held it at 3200 K for 4.5 ps, cooled it to 1400 K in 9 ps and then to 100 K, and relaxed it. r²SCAN at 500 eV (PAW, Γ point, dipole correction) then relaxed it for up to 12 steps, towards 0.12 eV/Å. Atoms tagged 0 stayed where the potentials put them, and those tagged 2 moved as one body. The undoped stacks' and crystalline oxides' values were calculated beforehand in the DFT code, with the same PAW files. A threshold shift is the vacuum step of a blank, which is the same stack with a layer of HfO₂, less this stack's. The blank's layer has as many cations as this one. What HSE06 adds to the blank is taken from a blank with eight. No cell was tested for whether bonds still join the silica to the hafnia.", "check_against_measurements": "At this dose the method failed its check. With La, Al and Y, mean shifts from the blank were 0.37 V off, where predicting no shift gives 0.29, though the three came out in the measured order. From the stack with no layer, which wasn't the check's zero, they were 0.20 V off. The measured values were interpolated or scaled from other doses, and the other elements and quantities are unchecked at this one. No measured shift was compared for B. Measured with Sc alone, in other stacks: −0.05 V for a whole film of its oxide, with fixed charge taken out (Adachi et al., ECS Transactions 11(4), 157, 2007).", "limits": "There is no silicon channel, gate metal or fixed charge, and the layer was put at the interface by hand. The potentials have no explicit long-range electrostatics. PET-MAD's energies favour large dipoles more than r²SCAN's do, so it probably exaggerates differences between layers. The slab's free faces can set its gap. The melt's height is fixed by an assumed volume for each oxide, which the added thickness mostly repeats.", "note": "This is one small glass. Its step scatters from glass to glass by 0.6 to 1.2 V, depending on the layer, so only the mean of many is a prediction. A state's shares are as the DFT code divides it among the atoms, and another division would give other shares.", "zero_of_the_shifts": "The blank only adds HfO₂ to HfO₂, which should shift nothing, yet its vacuum step lies 0.41 ± 0.05 V from that of the stack with no layer, for an unknown cause. So the zero of these shifts is unsure by about that much, and those from the blank were mostly more negative than the measured ones. This layer's mean shift is negative from the blank and positive from the stack with no layer, so the calculation doesn't show which way it moves a threshold.", "threshold_shift_of_all_cells_V": {"mean": -0.246, "standard_error": 0.081, "cells": 127, "mean_from_the_stack_with_no_layer": 0.161}, "r2SCAN": {"vacuum_step_hafnia_less_silica_eV": -1.554, "slab_gap_eV": 3.986, "highest_filled_state_shares": {"O": 0.94, "Si": 0.01, "Hf": 0.01, "Sc": 0.01, "B": 0.03}, "lowest_empty_state_shares": {"O": 0.39, "Si": 0.0, "Hf": 0.6, "Sc": 0.0, "B": 0.0}, "threshold_shift_V": -0.01, "largest_force_left_eV_per_angstrom": 0.118, "dopants": {"B": {"effective_coordination_number": 2.91, "oxygen_bond_angstrom": 1.366, "share_of_its_oxygens_on_Si": 0.39, "share_of_its_oxygens_on_Hf": 0.44}, "Sc": {"effective_coordination_number": 4.24, "oxygen_bond_angstrom": 2.049, "share_of_its_oxygens_on_Si": 0.48, "share_of_its_oxygens_on_Hf": 0.38}}, "Si_O_Si_bridges": 39, "oxygens_on_one_Si": 18, "O_O_bonds": 0}, "structure_from_the_learned_potentials": {"cell_angstrom": [10.5, 10.5, 30.0], "elements": "O O O O O O Si O O O O O Si Si O O Si O O Si O O Si Si O O O Si O Si Si O O O O O Si O O O Si O O Si Si Si O Si Si Si Si Si O O Si Si O O O O O Si O O Si O O O O O O O Hf O Hf Hf O Hf Hf Hf O Hf O O O O O O O Hf Hf O Hf Hf O O O O Hf O O O Hf O O O O Hf O O O O O Hf O O O Hf Hf Hf O Hf O O O Hf Hf O O O O O O O O O O Hf Hf O O O Hf O O O O O Sc O O O O Sc Sc O O O B B O O B O O Sc Sc O O O B B Sc B", "tags": "110111010000111101000011111101010110011010100010111110011111100110000001211121212222122121212111212211212112111221112111122221221122122221211122111111111111111111111111111111", "positions_angstrom": [[0.335, 2.396, 12.565], [2.244, 1.931, 9.513], [5.738, 10.232, 6.392], [4.64, 0.56, 13.617], [1.887, 4.567, 12.132], [3.537, 0.572, 11.129], [6.43, 6.566, 7.62], [2.846, 2.336, 13.139], [1.25, 0.537, 7.505], [0.655, 1.933, 5.385], [3.642, 8.702, 6.83], [6.142, 5.999, 9.142], [7.318, 3.564, 12.94], [4.974, 6.672, 10.157], [10.06, 1.365, 9.264], [4.171, 8.992, 18.692], [0.728, 7.141, 8.021], [4.911, 2.381, 9.686], [9.621, 7.134, 5.475], [8.644, 1.46, 8.36], [10.139, 5.967, 7.779], [3.02, 0.403, 5.712], [6.421, 8.102, 12.426], [4.784, 8.922, 17.187], [0.522, 6.053, 15.839], [8.801, 9.451, 17.429], [9.718, 6.698, 11.174], [2.75, 5.949, 12.202], [0.461, 9.756, 5.28], [10.214, 7.225, 15.047], [0.999, 1.764, 8.542], [5.651, 7.83, 11.035], [2.16, 6.698, 7.369], [1.054, 7.388, 9.529], [6.269, 0.531, 10.692], [4.944, 6.432, 6.906], [1.363, 0.512, 5.889], [7.595, 2.398, 9.184], [1.29, 4.008, 14.641], [7.773, 0.113, 8.134], [3.745, 1.252, 9.648], [8.379, 9.39, 5.963], [9.811, 6.537, 13.689], [7.14, 9.61, 7.02], [4.124, 10.233, 6.77], [3.674, 7.267, 7.541], [4.03, 5.785, 11.154], [10.28, 2.947, 6.37], [0.513, 7.709, 11.001], [8.874, 6.154, 12.432], [3.329, 0.821, 12.739], [6.416, 2.115, 10.281], [5.64, 10.323, 17.285], [0.056, 8.493, 7.426], [9.87, 8.713, 5.973], [0.886, 10.003, 14.208], [1.678, 0.161, 17.523], [0.192, 9.259, 11.15], [6.658, 7.006, 18.988], [1.765, 7.202, 11.898], [2.154, 10.238, 13.232], [9.252, 5.818, 6.422], [8.962, 2.128, 6.908], [7.483, 6.909, 12.603], [1.525, 3.317, 13.096], [9.746, 4.379, 5.779], [3.961, 7.389, 9.136], [6.796, 8.162, 7.684], [7.65, 5.815, 6.828], [4.055, 0.388, 8.263], [0.745, 3.134, 7.685], [7.823, 2.451, 14.009], [5.293, 6.602, 23.19], [8.824, 7.327, 20.97], [5.389, 0.223, 19.418], [2.017, 5.226, 18.938], [5.292, 2.718, 24.664], [6.973, 8.155, 20.607], [3.542, 4.014, 24.294], [1.489, 0.406, 19.456], [1.793, 2.719, 24.666], [7.044, 9.265, 24.291], [0.043, 0.235, 22.905], [7.042, 2.764, 22.709], [5.479, 2.435, 16.21], [5.295, 7.97, 24.661], [5.292, 10.41, 24.716], [3.538, 1.222, 19.264], [3.541, 2.763, 22.709], [5.259, 5.491, 19.412], [3.543, 9.265, 24.291], [1.994, 9.268, 20.509], [7.04, 4.014, 24.293], [10.365, 3.113, 20.569], [5.299, 6.78, 21.077], [3.55, 6.554, 19.077], [3.543, 0.236, 22.902], [5.612, 7.584, 16.715], [8.791, 6.6, 23.191], [0.046, 8.015, 22.705], [1.836, 6.8, 21.06], [8.765, 1.613, 21.026], [0.043, 9.262, 24.292], [10.464, 1.778, 19.069], [3.544, 5.487, 22.904], [2.049, 4.64, 16.829], [5.356, 4.036, 20.736], [1.792, 6.6, 23.189], [3.763, 3.995, 18.672], [8.664, 1.681, 16.85], [1.904, 4.024, 20.509], [8.793, 7.969, 24.662], [8.792, 10.411, 24.72], [7.152, 2.905, 20.664], [0.914, 0.66, 15.388], [6.474, 4.646, 18.069], [0.044, 2.762, 22.711], [8.77, 0.538, 18.655], [0.193, 8.035, 20.556], [3.585, 2.769, 20.561], [7.201, 9.497, 12.286], [5.294, 1.351, 23.191], [3.544, 8.014, 22.707], [1.792, 5.16, 24.716], [5.292, 5.16, 24.718], [7.258, 6.353, 17.089], [1.793, 1.35, 23.193], [8.794, 2.72, 24.666], [5.36, 1.549, 21.048], [8.649, 4.154, 20.599], [8.789, 5.16, 24.72], [7.041, 5.486, 22.904], [1.761, 1.626, 21.087], [7.046, 8.015, 22.706], [1.792, 7.969, 24.66], [7.045, 0.238, 22.903], [1.794, 10.41, 24.719], [3.58, 8.05, 20.554], [0.042, 4.014, 24.295], [5.191, 9.33, 20.893], [6.974, 1.865, 18.879], [10.192, 9.788, 19.687], [8.795, 1.352, 23.194], [0.04, 5.487, 22.906], [10.004, 10.429, 13.52], [0.422, 6.777, 18.874], [7.951, 9.9, 15.242], [8.798, 7.686, 15.847], [3.827, 3.537, 16.597], [8.525, 4.575, 12.504], [5.49, 8.036, 13.723], [0.059, 4.495, 18.862], [2.974, 1.644, 16.162], [8.921, 1.08, 14.844], [10.284, 0.648, 11.607], [7.322, 9.881, 19.649], [3.194, 6.225, 13.719], [8.412, 0.836, 11.463], [7.296, 0.084, 11.488], [10.04, 5.732, 18.568], [6.056, 4.356, 13.669], [4.828, 5.109, 15.603], [1.267, 4.896, 15.685], [0.703, 8.514, 14.87], [8.921, 5.894, 17.91], [7.169, 2.996, 16.983], [4.718, 0.654, 15.529], [7.206, 4.867, 15.676], [3.808, 9.13, 15.909], [6.632, 3.035, 11.58], [8.491, 9.113, 16.167], [6.0, 4.751, 14.952], [4.271, 7.245, 14.902], [1.867, 0.836, 16.389]]}, "structure_after_r2SCAN": {"cell_angstrom": [10.5, 10.5, 30.0], "elements": "O O O O O O Si O O O O O Si Si O O Si O O Si O O Si Si O O O Si O Si Si O O O O O Si O O O Si O O Si Si Si O Si Si Si Si Si O O Si Si O O O O O Si O O Si O O O O O O O Hf O Hf Hf O Hf Hf Hf O Hf O O O O O O O Hf Hf O Hf Hf O O O O Hf O O O Hf O O O O Hf O O O O O Hf O O O Hf Hf Hf O Hf O O O Hf Hf O O O O O O O O O O Hf Hf O O O Hf O O O O O Sc O O O O Sc Sc O O O B B O O B O O Sc Sc O O O B B Sc B", "tags": "110111010000111101000011111101010110011010100010111110011111100110000001211121212222122121212111212211212112111221112111122221221122122221211122111111111111111111111111111111", "positions_angstrom": [[0.467, 2.358, 13.043], [2.253, 1.861, 9.553], [5.738, 10.232, 6.392], [5.105, 0.694, 13.472], [2.047, 4.52, 12.303], [3.733, 0.441, 11.068], [6.43, 6.566, 7.62], [3.039, 2.186, 12.978], [1.25, 0.537, 7.505], [0.655, 1.933, 5.385], [3.642, 8.702, 6.83], [6.142, 5.999, 9.142], [7.59, 3.55, 12.968], [5.007, 6.695, 10.15], [10.066, 1.355, 9.266], [4.948, 9.024, 18.556], [0.728, 7.141, 8.021], [5.02, 2.296, 9.778], [9.621, 7.134, 5.475], [8.644, 1.46, 8.36], [10.139, 5.967, 7.779], [3.02, 0.403, 5.712], [6.645, 8.031, 12.329], [5.496, 8.966, 17.025], [0.958, 5.937, 15.68], [9.591, 9.546, 17.245], [9.836, 6.761, 11.157], [2.885, 5.937, 12.279], [0.461, 9.756, 5.28], [10.682, 7.146, 14.952], [0.999, 1.764, 8.542], [5.781, 7.831, 10.98], [2.16, 6.698, 7.369], [1.144, 7.36, 9.509], [6.628, 0.515, 10.791], [4.944, 6.432, 6.906], [1.363, 0.512, 5.889], [7.656, 2.415, 9.216], [1.937, 3.842, 14.836], [7.773, 0.113, 8.134], [3.802, 1.221, 9.646], [8.379, 9.39, 5.963], [10.042, 6.52, 13.648], [7.14, 9.61, 7.02], [4.124, 10.233, 6.77], [3.674, 7.267, 7.541], [4.112, 5.795, 11.177], [10.28, 2.947, 6.37], [0.664, 7.712, 10.985], [9.072, 6.122, 12.417], [3.711, 0.727, 12.684], [6.542, 2.086, 10.363], [6.349, 10.367, 17.087], [0.056, 8.493, 7.426], [9.87, 8.713, 5.973], [1.451, 9.86, 14.183], [2.411, 0.015, 17.412], [0.424, 9.293, 11.057], [7.397, 7.0, 18.83], [1.868, 7.154, 11.917], [2.759, 10.004, 13.258], [9.252, 5.818, 6.422], [8.962, 2.128, 6.908], [7.619, 6.767, 12.554], [1.811, 3.231, 13.271], [9.746, 4.379, 5.779], [3.961, 7.389, 9.136], [6.796, 8.162, 7.684], [7.65, 5.815, 6.828], [4.055, 0.388, 8.263], [0.745, 3.134, 7.685], [8.125, 2.554, 14.154], [6.062, 6.556, 23.022], [9.571, 7.302, 20.819], [6.167, 0.229, 19.246], [2.703, 5.35, 19.036], [6.061, 2.672, 24.495], [7.732, 8.144, 20.434], [4.311, 3.968, 24.125], [2.234, 0.352, 19.32], [2.562, 2.672, 24.497], [7.813, 9.219, 24.122], [0.812, 0.189, 22.736], [7.811, 2.718, 22.54], [5.981, 2.512, 16.142], [6.064, 7.924, 24.493], [6.061, 10.364, 24.547], [4.292, 1.217, 19.099], [4.31, 2.717, 22.54], [5.994, 5.446, 19.242], [4.312, 9.218, 24.122], [2.741, 9.203, 20.363], [7.809, 3.968, 24.125], [11.115, 3.081, 20.419], [6.062, 6.751, 20.913], [4.332, 6.585, 18.91], [4.312, 0.19, 22.733], [6.281, 7.617, 16.556], [9.56, 6.554, 23.023], [0.815, 7.968, 22.536], [2.578, 6.703, 20.824], [9.518, 1.578, 20.843], [0.812, 9.216, 24.124], [11.242, 1.764, 18.888], [4.313, 5.44, 22.736], [2.662, 4.846, 16.852], [6.11, 4.008, 20.583], [2.561, 6.554, 23.02], [4.407, 4.021, 18.611], [9.355, 1.751, 16.635], [2.62, 3.986, 20.476], [9.562, 7.923, 24.494], [9.561, 10.365, 24.552], [7.898, 2.887, 20.488], [1.526, 0.533, 15.33], [7.203, 4.607, 17.92], [0.813, 2.716, 22.543], [9.511, 0.6, 18.47], [0.913, 8.034, 20.374], [4.324, 2.747, 20.394], [7.577, 9.331, 12.175], [6.063, 1.305, 23.022], [4.313, 7.967, 22.538], [2.561, 5.114, 24.548], [6.061, 5.114, 24.549], [7.952, 6.409, 16.944], [2.562, 1.304, 23.024], [9.563, 2.673, 24.498], [6.124, 1.522, 20.886], [9.399, 4.122, 20.503], [9.558, 5.114, 24.551], [7.81, 5.44, 22.735], [2.524, 1.57, 20.935], [7.815, 7.969, 22.537], [2.561, 7.922, 24.492], [7.814, 0.192, 22.735], [2.563, 10.363, 24.55], [4.383, 8.058, 20.376], [0.811, 3.968, 24.127], [5.972, 9.322, 20.745], [7.712, 1.843, 18.699], [10.923, 9.779, 19.559], [9.564, 1.305, 23.026], [0.809, 5.44, 22.737], [10.609, 10.302, 13.453], [1.055, 6.8, 18.705], [8.625, 9.985, 15.097], [9.336, 7.72, 15.79], [4.3, 3.556, 16.536], [8.803, 4.524, 12.457], [5.72, 8.077, 13.623], [0.788, 4.517, 18.824], [3.547, 1.619, 16.059], [9.562, 1.23, 14.595], [10.566, 0.623, 11.63], [8.08, 9.856, 19.454], [3.407, 6.273, 13.76], [8.692, 0.877, 11.88], [7.623, 0.066, 11.629], [10.722, 5.7, 18.407], [6.328, 4.368, 13.652], [5.242, 5.195, 15.601], [1.84, 4.892, 15.731], [1.24, 8.369, 14.802], [9.621, 5.769, 17.698], [7.799, 3.018, 16.674], [5.32, 0.728, 15.4], [7.642, 5.014, 15.497], [4.42, 9.189, 15.838], [6.837, 2.989, 11.651], [9.149, 9.209, 16.024], [6.385, 4.847, 14.906], [4.632, 7.24, 14.89], [2.508, 0.733, 16.292]]}, "run_times": ["melt and quench of 2 cells with the learned potential PET-MAD, 64 runs (174 atoms): 3,039 to 5,379 s each on 4 vCPUs (AMD EPYC).", "r²SCAN relaxation, 127 runs (174 atoms): 98 to 826 s each on 16 vCPUs (AMD EPYC, Intel Xeon).", "HSE06 single point, 4 runs (174 atoms): 584 to 919 s each on 16 vCPUs (AMD EPYC, Intel Xeon)."]}